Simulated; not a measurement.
{"formula": "Cs2HgSe2", "space_group": "Pbam", "property": "relaxed structure and ground state", "method": {"name": "MS2", "program": "VASP 6.6.1", "in_general": "The crystal is relaxed with density functional theory in VASP, a plane-wave PAW code, using MS2, a meta-GGA functional, with spin. DFT starts from a learned potential's guess (PET-MAD or PET-OMat) where that lies near the starting structure, and from the starting structure too where the guess goes far. A few collinear magnetic orders are tried wherever a moment survives, and the relaxation keeps the starting symmetry unless such an order lowers it. All this is at 0 K, for perfectly ordered crystals, without zero-point energy, spin–orbit coupling, a Hubbard U or long-range dispersion forces. VASP gives the energies, forces and stresses, and our own optimiser moves the atoms and the cell, with the stress corrected for the finite cutoff. In our tests, runs on one structure settled in states up to 0.17 eV per atom apart, and volumes were up to 8% too small."}, "structure": {"cell": {"a": 8.328, "b": 10.445, "c": 4.79}, "sites": [["Cs", "4g", 0.1085, 0.3327, 0], ["Hg", "2b", 0, 0, 0.5], ["Se", "4h", 0.2321, 0.5929, 0.5]], "relaxed_in": "MS2", "starting_structure": "a measured one from the Crystallography Open Database", "before_relaxation": {"space_group": "Pbam", "cell": {"a": 8.185, "b": 10.33, "c": 4.711}, "sites": [["Cs", "4g", 0.1078, 0.3331, 0], ["Hg", "2b", 0, 0, 0.5], ["Se", "4h", 0.2302, 0.5944, 0.5]]}}, "values": {"volume_Å3_per_atom": 41.66, "density_g_per_cm3": 4.98, "formation_energy_eV_per_atom": -0.949, "band_gap_eV": 2.32, "least_direct_gap_eV": 2.34, "magnetic_order": "none"}, "measured": ["Measured at 100 K: a = 8.185 Å, b = 10.330 Å and c = 4.711 Å (Donsbach and Dehnen, Inorganic Chemistry Frontiers, 2016; COD 4349600). The relaxed volume is 4.6% larger. In the measured cell, the relaxed fractional coordinates put every atom within 0.03 Å of its measured place."], "notes_on_the_results": {"notes": ["Relaxed Cs₂HgSe₂: space group Pbam, 10 atoms in the primitive cell, 41.66 Å³ per atom, 4.98 g/cm³", "Neighbours: Cs has 6 Se (2 at 3.71, 2 at 3.77 and 2 at 3.79 Å) [distorted CsSe₆ trigonal prism]. Hg has 2 Se at 2.43 Å (180° apart). Se has 1 Hg at 2.43 Å and 6 Cs (2 at 3.71, 2 at 3.77 and 2 at 3.79 Å). The shortest Cs–Cs distance is 3.93 Å.", "Formation energy: −0.949 eV per atom, from bcc Cs (space group Im-3m), solid Hg (space group R-3m) and trigonal Se (space group P3_121).", "Magnetism: no moments survive from a start with parallel spins.", "Band gap (MS2): 2.32 eV, indirect, from a point near k = (0.39, 0, 0) to Γ. At their nearest, the two edges' k-points lie 0.29 Å⁻¹ apart. The least direct gap is 2.34 eV, at Γ. Here k is in the reciprocal axes of the conventional cell."]}, "run_times": {"this_calculation": ["VASP, MS2 single point (10 atoms, 12 k-points, spin-polarised, light settings): 4.1 min on 4 vCPUs (AMD EPYC).", "The learned potential PET-OMat, finite-difference Hessian to precondition DFT's relaxation, 2 runs (10 atoms): 8 to 12 s each on 4 vCPUs.", "VASP, MS2 relaxation (10 atoms, 12 k-points, 4 steps): 7.5 min on 4 vCPUs (AMD EPYC).", "VASP, MS2 relaxation (10 atoms, 60 k-points, 3 steps): 3.4 min on 16 vCPUs (Intel Xeon).", "VASP, MS2 single point with band energies (10 atoms, 45 k-points, bands at 77 k-points): 4.6 min on 16 vCPUs (Intel Xeon).", "Together these used 2.9 vCPU-hours."]}}